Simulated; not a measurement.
{"formula": "LiSrGdTe3", "space_group": "Cmcm", "property": "magnetic ground state among collinear orders", "method": {"name": "r²SCAN+rVV10", "program": "dft", "known_error": "On compounds whose moments are Gd's in our tests, it told rightly whether a magnet has a net moment or is an antiferromagnet in 74 of 88, and gave a net moment to 14 of the 68 antiferromagnets. Its competing phases and elements may have used any of our builds. Put on one zero, their energies agreed within 0.13 meV per atom in nine of ten, but about one magnetic run in fifty ended in another state."}, "notes": ["The moments are spins alone, and a site's is that within a sphere whose radius is about 0.4 of its atom's shortest bond.", "The values with spin–orbit coupling rest on a further run, with no atom moved and the spins started along c. All the others leave it out.", "The gap in r²SCAN+rVV10 is typically 20 to 30% too narrow, by our tests.", "With spin–orbit coupling a gap in r²SCAN+rVV10 is usually too narrow, so it needn't be nearer the real one than the gap without."], "caution": "Some of these results are doubtful; see the notes after them.", "values": {"magnetic_order": "antiferromagnetic", "kind_of_order_is_decided_in_this_method": true, "net_moment_μB_per_formula_unit": 0.0, "site_moments_μB": {"Gd": [7.03, -7.03]}, "with_spin_orbit": {"sizes_of_spin_moments_μB": {"Gd": 7.0}}, "without_it_on_the_same_k_points": {"sizes_of_spin_moments_μB": {"Gd": 7.03}}, "list_of_orders": [{"order": "the ground state's order (spins opposed in all of the Gd–Gd pairs at 4.45 Å, all at 5.73 Å and half at 7.59 Å)", "energy_meV_per_magnetic_atom": -1.3}, {"order": "spins opposed in none of the Gd–Gd pairs at 4.45 Å, all at 5.73 Å and all at 7.59 Å", "energy_meV_per_magnetic_atom": -0.8}, {"order": "spins opposed in all of the Gd–Gd pairs at 4.45 Å, half at 5.73 Å and half at 7.59 Å", "energy_meV_per_magnetic_atom": -0.8}, {"order": "spins opposed in none of the Gd–Gd pairs at 4.45 Å, all at 5.73 Å and none at 7.59 Å", "energy_meV_per_magnetic_atom": -0.7}, {"order": "parallel spins", "energy_meV_per_magnetic_atom": 0}]}, "structure": {"cell": {"a": 4.448, "b": 14.516, "c": 11.465}, "sites": [["Li", "4c", 0, 0.4765, 0.25], ["Sr", "4c", 0, 0.7542, 0.25], ["Gd", "4a", 0, 0, 0], ["Te", "4c", 0, 0.0838, 0.25], ["Te", "8f", 0, 0.3595, 0.0644]], "relaxed_in": "r²SCAN+rVV10", "starting_structure": "a calculated one from the Open Quantum Materials Database"}, "ground_state": {"method": "r²SCAN+rVV10", "program": "dft", "energy_above_hull_meV_per_atom": 23}, "notes_on_the_results": {"notes": ["By their coarse meshes of k-points, the list's energies can be several meV off.", "Spins are opposed in all of the Gd–Gd pairs at 4.45 Å and in all at 5.73 Å. The spins form alternating (112) layers, 3.4 Å apart.", "This is the lowest state found from nine collinear starts. The list's distances and energies, per Gd, are from rougher runs with fewer k-points, on the structure relaxed from parallel spins. With the full k-points, and relaxed only where that promised a gain, this state lies 0.8 meV per Gd below parallel spins. Relaxing this order promised next to no gain, so its structure is the one to which the parallel start relaxed. The list leaves out further states, from −0.7 up.", "The ground state's band edges weren't searched for again with spin–orbit coupling, so its gap with that may be too wide."]}}